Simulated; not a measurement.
{"step": "SiH2F2* → SiH2F* + F*", "face": "NiSi(111)", "about": "Part of a network of reactions for the thermal atomic layer deposition of NiSi on itself. The slab was cut from the crystal at rev-vdW-DF2's lattice (a = 5.156, b = 3.364, c = 5.600 Å), and is 8.2 Å thick, with its lowest 57% of atoms held and Ni and Si outermost. In rev-vdW-DF2 it had the lowest surface energy, by only 1 to 3%, of 39 endings of 9 low-index faces that aren't polar, each in its smallest cell, at chemical potentials midway between those of the film's equilibria with its two neighbouring solids. In rev-vdW-DF2's tests of this slab with Cl, CO and an adatom, a finer k-mesh than the energies' moved an energy of adsorption by up to 0.01 eV (0.8%), a wider cell (where the site was the same) by 0.009 eV (0.7%), and more held layers by 0.03 eV (2.3%), where the percentages are of those energies' mean size.", "method": "Plane-wave PAW DFT in our DFT code. rev-vdW-DF2 made the structures and vibrations, from starts that learned potentials proposed, and r²SCAN+rVV10, optB88-vdW and RPBE are single points on those structures. optB88-vdW is close kin to rev-vdW-DF2, so their agreement shows little, and RPBE has no dispersion, so it binds large fragments too weakly. A star marks what is adsorbed. Each fragment is alone in its cell on a clean face, where a film that grows is crowded and rough. Energies are electronic, with no zero-point energy unless they say so. The slab is Ni42Si48, with its lowest 51 atoms held, in a cell of 1.16 nm² by 25 Å, with a dipole correction. Its k-mesh is 2×2 shifted for structures and 3×3 shifted for energies, which are extrapolated from a Gaussian smearing of 0.2 eV. Each energy had a search for lower electronic states. rev-vdW-DF2's also tested for a magnet, and the other methods have spin only where it found one. Wavenumbers are with the slab held still, so by the reduced mass the stretch of a bond to one of its atoms is too low, by up to about half where that atom is much the lighter. Reactants and products are each at their lowest found, and apart, from runs that aren't among those timed here. For a metal complex that any cycle doses, a whole silane, H2, O2, O3 and N2O, that is only among the forms in which it lands from the gas. Free molecules and solids were relaxed in rev-vdW-DF2 too, in cells and meshes of their own, and each method has one cutoff for them and the slab. Atoms count as bonded within 1.22 times the sum of their covalent radii plus 0.1 Å, and hollows of different stacking aren't told apart.", "search": "The learned potential PET-MAD began 18 scans and 40 guesses with the bonds half made, and refined the lowest, which it also tried at 24 other places. Another learned potential climbed from 32 copies of the lowest tops. DFT tried 4 of the lowest paths, and a lower one may exist. Moves between sites and conformers are taken to be faster than the step. One calculator jumped between all these structures, which is the likely cause of any warning on its trajectory's energy.", "known_errors": ["Against 15 barriers of small molecules on Ru, Rh, Ir and NiAl, derived from measurements (three are those of functionals that match molecular beams, one of them RPBE), the mean absolute error was 0.41 eV (46% of the mean size) in rev-vdW-DF2, 0.50 (55%) in r²SCAN+rVV10, 0.35 (39%) in optB88-vdW and 0.16 (18%) in RPBE. On average rev-vdW-DF2 put the 7 from the gas 0.56 eV (77%) too low, the 5 splittings on the surface 0.29 eV (31%) too low and the 3 recombinations 0.28 eV (22%) too high. In rev-vdW-DF2, 29 differences between them of over 0.2 eV (0.87 on average) were 58% off, and 86% had the right sign. So rev-vdW-DF2 missed our pass mark (0.2 eV and 25%, with differences under 50% off and 85% right in sign). RPBE met it. Trends between faces are barely tested. No measured case had a halogen, a precursor or a large ligand, or was on Mo or a silicide.", "A random 162 steps were searched again on PET-MAD alone, about three times as hard and from another seed. In rev-vdW-DF2 its top was over 0.1 eV lower (about 14% of a typical barrier) in 24, and that much higher in 11. Only 10 of the lower ones were converged saddles that lead to the products, and those were at most 0.5 eV lower.", "As a test of the program alone, VASP made r²SCAN+rVV10 single points on the same structures for 1099 steps of smaller fragments without spin. Its barriers differed from our DFT code's by a mean 0.004 eV (0.6% of their mean size), and by at most 0.03."], "outcome": "The top is a saddle that was converged on DFT's forces, with a negative curvature along its mode. DFT relaxations from its two sides gave the structures before and after it. Those could stop at 0.05 eV/Å, so either may be a shelf and no true minimum.", "top_above_the_reactants_eV": {"rev-vdW-DF2": 0.61, "r²SCAN+rVV10": 0.53, "optB88-vdW": 0.68, "RPBE": 0.77, "range": "0.24 eV, 37% of their mean size (0.15 eV without RPBE)"}, "top_above_the_free_molecule_eV": {"rev-vdW-DF2": 0.35, "r²SCAN+rVV10": 0.23, "optB88-vdW": 0.35, "RPBE": 0.89, "range": "0.66 eV, 145% of their mean size (0.12 eV without RPBE)", "signs": "agree"}, "reaction_energy_eV": {"rev-vdW-DF2": -0.99, "r²SCAN+rVV10": -1.18, "optB88-vdW": -0.98, "RPBE": -0.93, "range": "0.25 eV, 25% of their mean size (0.20 eV without RPBE)", "signs": "agree"}, "rates": {"about": "By transition-state theory, at kT/h over the highest in free energy of the top and the two sides, with no tunnelling, diffusion or count of equivalent paths. Where two fragments meet, a constant is per site, and is to be multiplied by both coverages. The adsorbate's atoms vibrate harmonically on a rigid slab, with imaginary modes and those under 50 cm⁻¹ raised to that, which understates the entropy of what is loosely bound.", "°C": [200, 300, 400], "forward": {"rev-vdW-DF2_zero_point_change_to_the_top_eV": -0.04, "rev-vdW-DF2_prefactor_over_the_top_at_300_°C_per_s": "2.3e+11", "log10_rate_constant_per_s": {"rev-vdW-DF2": [5.2, 6.3, 7.1], "r²SCAN+rVV10": [6.1, 7.0, 7.7], "optB88-vdW": [4.5, 5.7, 6.6], "RPBE": [3.6, 4.9, 5.9], "range": [2.5, 2.1, 1.8], "range_without_RPBE": [1.6, 1.3, 1.1]}}, "backward": {"rev-vdW-DF2_zero_point_change_to_the_top_eV": -0.01, "rev-vdW-DF2_prefactor_over_the_top_at_300_°C_per_s": "2.3e+12", "log10_rate_constant_per_s": {"rev-vdW-DF2": [-4.6, -1.6, 0.5], "r²SCAN+rVV10": [-5.7, -2.5, -0.3], "optB88-vdW": [-5.2, -2.1, 0.0], "RPBE": [-5.6, -2.4, -0.2], "range": [1.1, 0.9, 0.8], "range_without_RPBE": [1.1, 0.9, 0.8]}}, "from_the_gas": {"about": "Of an ideal gas that is trapped at every collision, and then either leaves or takes this step, on 15 sites a nm².", "collisions_per_site_and_s_at_10_Pa": [9800.0, 8900.0, 8200.0], "log10_chance_per_collision": {"rev-vdW-DF2": [-7.5, -6.7, -6.1], "r²SCAN+rVV10": [-6.3, -5.7, -5.3], "optB88-vdW": [-7.6, -6.8, -6.2], "RPBE": [-13.3, -11.5, -10.2], "range": [7.0, 5.8, 4.9], "range_without_RPBE": [1.3, 1.1, 0.9]}}}, "in_rev-vdW-DF2": {"apart": {"SiH2F2*": "no bond to the slab", "F*": "F to 1 Si", "SiH2F*": "Si to 1 Si"}, "along_the_path": {"before": {"eV_against_the_top_on_the_structures_mesh": -0.57, "parting_Si2–F5_Å": 1.61, "bonded": "no bond to the slab"}, "top": {"eV_against_the_top_on_the_structures_mesh": 0.0, "parting_Si2–F5_Å": 1.83, "bonded": "Si to 1 Ni; F to 1 Si"}, "after": {"eV_against_the_top_on_the_structures_mesh": -1.18, "parting_Si2–F5_Å": 3.06, "bonded": "Si to 1 Ni; F to 1 Si"}}, "at_the_top": {"bonds_to_the_slab_Å": {"Si2–Ni(s)": [2.77], "F5–Si(s)": [1.85]}, "own_bonds_Å": {"F1–Si2": 1.61, "Si2–H3": 1.48, "Si2–H4": 1.48, "Si2–F5": 1.83}, "bader_charge_e": -0.33, "bader_charges_e": {"F1": -0.84, "Si2": 2.7, "H3": -0.65, "H4": -0.62, "F5": -0.91}, "work_function_eV": {"clean": 4.92, "with_it": 5.02}, "d_band_centre_of_the_bonded_atoms_when_clean_eV": -2.02, "largest_move_of_a_slab_atom_Å": 0.12, "wavenumbers_cm-1": "202i 41 73 101 133 180 292 420 490 752 754 833 879 2161 2214", "structure_Å": "F1 0.00 0.00 3.81; Si2 0.82 -0.23 2.44; H3 2.11 0.49 2.51; H4 0.89 -1.71 2.41; F5 -0.21 1.09 1.68; Ni(s) 0.79 -1.12 -0.19; Si(s) 0.20 1.11 -0.12"}}, "notes": ["SiH2F2* is taken as it lands from the gas, with no full bond from its Si to the slab. A form with one may be much lower, and may be the one in which it lands on another face.", "In RPBE the reactant lies above the free molecule at this structure, so that method's rates here mean little."], "run_times": ["a search for a fragment's poses with the learned potential PET-MAD (95 atoms): 753 s on 16 vCPUs (AMD EPYC).", "a search for a step's saddles with the learned potential PET-MAD (95 atoms): 2,707 s on 16 vCPUs (AMD EPYC).", "rev-vdW-DF2 search for a saddle and its ends in our DFT code, with the learned potential PET-MAD choosing the steps, 2 runs (95 atoms): 635 to 1,106 s each on 16 vCPUs (AMD EPYC).", "rev-vdW-DF2 relaxation of a slab in our DFT code (90 atoms): 40 s on 16 vCPUs (AMD EPYC).", "rev-vdW-DF2 single point on a slab in our DFT code, with a search for lower electronic states, 3 runs (90 to 95 atoms): 27 to 385 s each on 16 vCPUs (AMD EPYC).", "r²SCAN+rVV10 single point on a slab in our DFT code, with a search for lower electronic states, 2 runs (90 to 95 atoms): 126 to 222 s each on 16 vCPUs (AMD EPYC).", "optB88-vdW single point on a slab in our DFT code, with a search for lower electronic states, 2 runs (90 to 95 atoms): 44 to 73 s each on 16 vCPUs (AMD EPYC).", "RPBE single point on a slab in our DFT code, with a search for lower electronic states, 2 runs (90 to 95 atoms): 29 to 75 s each on 16 vCPUs (AMD EPYC).", "searches for saddles and their ends with a learned potential, and not DFT (95 atoms): 28 s on one shared H100.", "rev-vdW-DF2 force constants of an adsorbate by finite differences in our DFT code (95 atoms): 583 s on 16 vCPUs (AMD EPYC)."]}